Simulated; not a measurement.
{"formula": "Ca2Rh3Au", "space_group": "R-3m", "property": "electric field gradients and quadrupole couplings", "method": {"name": "r²SCAN", "program": "dft", "known_error": "These runs use the DFT code's usual PAW data, as the ground state did."}, "notes": ["The gradients are for atoms at rest. Vzz is the tensor's principal value of largest size. A coupling is the size of eQVzz/h, for the isotope's tabulated quadrupole moment Q (Stone, IAEA, INDC(NDS)-0833, 2021).", "Spin–orbit coupling is left out, which can move the gradients at and beside Au. In our tests it moved some heavy elements' by next to nothing, and Bi's in Bi₂Se₃ by over half.", "The gradients are those of the magnetic state, whose order, uneven filling of the orbitals or slight distortion can give a site a gradient or an asymmetry that the structure's symmetry forbids. Where it makes a site's atoms differ, the largest is given. An NQR line leaves out the hyperfine field of that order, which would split it."], "caution": "Some of these results are doubtful; see the notes after them.", "values": {"sites": {"Ca": {"Vzz_1e21_V_per_m2": -0.31, "asymmetry": 0.0, "isotope": "43Ca", "quadrupole_coupling_size_MHz": 0.308, "highest_NQR_line_MHz": 0.066}, "Rh": {"Vzz_1e21_V_per_m2": -3.56, "asymmetry": 0.72}, "Au": {"Vzz_1e21_V_per_m2": -32.7, "asymmetry": 0.0, "Vzz_axis": "along c", "isotope": "197Au", "quadrupole_coupling_size_MHz": 432, "highest_NQR_line_MHz": 216}}}, "structure": {"cell": {"a": 5.353, "c": 13.314}, "sites": [["Ca", "6c", 0, 0, 0.3783], ["Rh", "9d", 0.5, 0, 0.5], ["Au", "3a", 0, 0, 0]], "relaxed_in": "r²SCAN", "starting_structure": "a guess, made by putting other elements into another crystal's structure, and relaxing or resizing it with learned potentials"}, "ground_state": {"method": "r²SCAN", "program": "dft", "energy_above_hull_meV_per_atom": 1, "magnetic_order": "antiferromagnetic"}, "notes_on_the_results": {"notes": ["By Löwdin's projections in the DFT code, Au's d orbitals hold 9.56 electrons, and dxy + dx²−y² − (dxz + dyz)/2 − dz² is +0.08, with z along the axis of Vzz. These counts move charge from anions to cations, so they compare only between sites with like neighbours, and to about 0.03 electron. A positive imbalance makes Vzz more positive, but uneven p orbitals, which aren't counted, often outweigh it.", "The gradient at Au is less sure than the known error says. Those of linear gold(I) were 11 to 38% too small, and those of square-planar gold(III) up to 1.9 mm/s off, most of all where the measured one is near zero.", "At Ca and Rh, a coarser mesh of k-points may change the gradient by up to a quarter, or by 0.04 × 10²¹ V/m² where it is small.", "The remaining notes are on the crystal's structure and ground state.", "Only some starts reach its moments, and DFT often gives such a metal moments that the real one lacks, so this one's may not be real."]}, "run_times": {"this_property": ["r²SCAN single point with electric field gradients (12 atoms, 864 k-points, spin-polarised): 1.9 min on 16 vCPUs (Intel Xeon).", "r²SCAN single point with electric field gradients on a coarser k-mesh as a check (12 atoms, 500 k-points, spin-polarised): 84 s on 4 vCPUs (Intel Xeon).", "r²SCAN single point (12 atoms, 512 k-points, spin-polarised): 26 s on 16 vCPUs (AMD EPYC).", "Together these used 43 vCPU-minutes."]}}